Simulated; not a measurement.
{"formula": "Ti2NbRu3", "space_group": "P4/mmm", "property": "electric field gradients and quadrupole couplings", "method": {"name": "r²SCAN", "program": "dft", "known_error": "In our tests on 74 crystals, 83 quadrupole couplings of various elements lay typically 10% from the measured ones, and within 25% four times in five, though small ones can be far off."}, "notes": ["The gradients are for atoms at rest. Vzz is the tensor's principal value of largest size. A coupling is the size of eQVzz/h, for the isotope's tabulated quadrupole moment Q (Stone, IAEA, INDC(NDS)-0833, 2021). A site's number counts its element's sites in the structure's order."], "caution": "Some of these results are doubtful; see the notes after them.", "structure": {"cell": {"a": 3.083, "c": 9.369}, "sites": [["Ti", "2g", 0, 0, 0.3371], ["Nb", "1a", 0, 0, 0], ["Ru", "1d", 0.5, 0.5, 0.5], ["Ru", "2h", 0.5, 0.5, 0.1766]], "relaxed_in": "r²SCAN", "starting_structure": "a calculated one from the Alexandria database"}, "values": {"sites": {"Ti": {"Vzz_1e21_V_per_m2": -0.51, "asymmetry": 0.0, "isotope": "49Ti", "quadrupole_coupling_size_MHz": 3.04, "highest_NQR_line_MHz": 0.651}, "Nb": {"Vzz_1e21_V_per_m2": 1.76, "asymmetry": 0.0, "Vzz_axis": "along c", "isotope": "93Nb", "quadrupole_coupling_size_MHz": 13.6, "highest_NQR_line_MHz": 2.26}, "Ru1": {"Vzz_1e21_V_per_m2": 0.82, "asymmetry": 0.0, "isotope": "101Ru", "quadrupole_coupling_size_MHz": 9.15, "highest_NQR_line_MHz": 2.74}, "Ru2": {"Vzz_1e21_V_per_m2": 1.73, "asymmetry": 0.0, "isotope": "101Ru", "quadrupole_coupling_size_MHz": 19.3, "highest_NQR_line_MHz": 5.78}}}, "ground_state": {"method": "r²SCAN", "program": "dft", "energy_above_hull_meV_per_atom": 16, "magnetic_order": "none"}, "notes_on_the_results": {"notes": ["At Nb, a coarser mesh of k-points changes the gradient by 8%.", "By Löwdin's projections, Nb's d orbitals hold 4.17 electrons, and dxy + dx²−y² − (dxz + dyz)/2 − dz² is +0.07, with z along the axis of Vzz. These counts move charge from anions to cations, so they compare only between sites with like neighbours, and to about 0.03 electron. A positive imbalance makes Vzz more positive, but uneven p orbitals, which aren't counted, often outweigh it.", "At Ti, Ru1 and Ru2, a coarser mesh of k-points may change the gradient by up to a quarter, or by 0.04 × 10²¹ V/m² where it is small."]}, "run_times": {"this_property": ["r²SCAN single point with electric field gradients (6 atoms, 4,332 k-points): 10 s on 16 vCPUs (AMD EPYC).", "r²SCAN single point with electric field gradients (6 atoms, 2,250 k-points): 22 s on 4 vCPUs (AMD EPYC).", "r²SCAN single point (6 atoms, 972 k-points): 13 s on 4 vCPUs (AMD EPYC).", "Together these used 5.0 vCPU-minutes."]}}